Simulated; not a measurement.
{"formula": "TiTa6Mo2", "space_group": "C2/m", "property": "electric field gradients and quadrupole couplings", "method": {"name": "r²SCAN", "program": "dft", "known_error": "In our tests on 74 crystals, 83 quadrupole couplings of various elements lay typically 10% from the measured ones, and within 25% four times in five, though small ones can be far off."}, "notes": ["The gradients are for atoms at rest. Vzz is the tensor's principal value of largest size. A coupling is the size of eQVzz/h, for the isotope's tabulated quadrupole moment Q (Stone, IAEA, INDC(NDS)-0833, 2021). A site's number counts its element's sites in the structure's order.", "Spin–orbit coupling is left out, which can move the gradients at and beside Ta. In our tests it moved some heavy elements' by next to nothing, and Bi's in Bi₂Se₃ by over half."], "caution": "Some of these results are doubtful; see the notes after them.", "values": {"sites": {"Ti": {"Vzz_1e21_V_per_m2": 1.65, "asymmetry": 0.64, "Vzz_axis": "along b", "isotope": "49Ti", "quadrupole_coupling_size_MHz": 9.85, "highest_NQR_line_MHz": 2.02}, "Ta1": {"Vzz_1e21_V_per_m2": 3.07, "asymmetry": 0.73, "isotope": "181Ta", "quadrupole_coupling_size_MHz": 235, "highest_NQR_line_MHz": 47.5}, "Ta2": {"Vzz_1e21_V_per_m2": 3.92, "asymmetry": 0.32, "isotope": "181Ta", "quadrupole_coupling_size_MHz": 301, "highest_NQR_line_MHz": 63.7}, "Ta3": {"Vzz_1e21_V_per_m2": -2.68, "asymmetry": 0.33, "isotope": "181Ta", "quadrupole_coupling_size_MHz": 205, "highest_NQR_line_MHz": 43.5}, "Mo": {"Vzz_1e21_V_per_m2": -2.6, "asymmetry": 0.25, "isotope": "95Mo", "quadrupole_coupling_size_MHz": 1.38, "highest_NQR_line_MHz": 0.41}}}, "structure": {"cell": {"a": 10.311, "b": 3.24, "c": 9.867, "beta": 108.57}, "sites": [["Ti", "2a", 0, 0, 0], ["Ta", "4i", 0.009, 0, 0.3294], ["Ta", "4i", 0.3238, 0, 0.1156], ["Ta", "4i", 0.3305, 0, 0.4348], ["Mo", "4i", 0.3339, 0, 0.7788]], "relaxed_in": "r²SCAN", "starting_structure": "a calculated one from the Alexandria database"}, "ground_state": {"method": "r²SCAN", "program": "dft", "energy_above_hull_meV_per_atom": 28, "magnetic_order": "none"}, "notes_on_the_results": {"notes": ["At Ta1, Ta2, Ta3 and Mo, a coarser mesh of k-points may change the gradient by up to a quarter, or by 0.04 × 10²¹ V/m² where it is small."]}, "run_times": {"this_property": ["r²SCAN single point with electric field gradients, 2 runs (9 atoms): 19 s (1,458 k-points) and 28 s (2,625 k-points) on 16 vCPUs (AMD EPYC)."]}}